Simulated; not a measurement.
{"series": "Core levels after a step on AlN(10-10), with one NH₂ on each top Al and one H on each top N: M(NMe₂)₄ binds at N–H and loses NMe₂ as HNMe₂", "what_changes": "the central atom M", "about": "These values are gathered from the members' own records, and the series may have further members that aren't given here. A pair of members is compared in the methods that have both. The methods disagree on it if two put it in opposite orders, each by more than any stated margin, and it's otherwise too close to tell if one is within that margin. Signs are counted likewise. A percentage is null where the mean size is within the margin. Agreement between methods doesn't show that they're right.", "quantities": [{"quantity": "N 1s binding energy from the clean face's vacuum level, in eV", "methods_and_checks": ["Plane-wave PAW DFT in VASP 6.6.1, as the difference of total energies with and without a core hole, corrected on a surface for the hole's periodic images. Each functional takes the same structure, which r²SCAN+rVV10 in our DFT code relaxed, mostly from a learned potential's proposal. Each element's binding energies are tied to one measured line, so the functionals' agreement on their size shows little, and it's their changes between members that test them. The runs have a frozen core, and on our test molecules r²SCAN's 2p shifts of Al, Si, P and S were on average 6 to 7% larger than all-electron PySCF's, by up to 0.6 eV, and some metals' were off by as large a share or more. A small shift whose initial- and final-state parts nearly cancel can be off by a larger one. A member with unlike atoms of an element gives the sort that its note names. Unless the quantity names an element, that atom can be of another element from one member to the next, as the one that binds comes first. Outside metals each face has its own zero, its vacuum level, so a change of binding energy between faces includes that of their potentials, and spectra wouldn't show it as it stands. Members can differ in their site and coverage, and their own records have the known errors."], "members": [{"member": "Hf", "note": "1s of N in C6H18HfN3, bonded to 2 C and Hf; its sort is unchecked against measurements", "r²SCAN": 401.4, "HSE06": 401.42, "PBEsol": 401.52}, {"member": "Sn", "note": "1s of N in C6H18N3Sn, bonded to 2 C and Sn; the mean of 2 at 401.33 and 1 at 401.84 in r²SCAN; its sort is unchecked against measurements", "r²SCAN": 401.5, "HSE06": 401.53, "PBEsol": 401.64}], "agreement": {"margin": 0.1, "all methods": {"on_each_member's_sign": {"agree": 2, "disagree": 0}, "on_each_pair's_order": {"agree": 0, "disagree": 0, "too_close_to_tell": 1}}, "HSE06 against r²SCAN": {"on_each_member's_sign": {"agree": 2, "disagree": 0}, "on_each_pair's_order": {"agree": 0, "disagree": 0, "too_close_to_tell": 1}, "mean_difference": 0.025, "mean_absolute_difference_as_percent_of_the_mean_size": 0.0, "mean_absolute_difference_in_changes_between_members_as_percent_of_their_mean_size": 10.0}, "PBEsol against r²SCAN": {"on_each_member's_sign": {"agree": 2, "disagree": 0}, "on_each_pair's_order": {"agree": 0, "disagree": 0, "too_close_to_tell": 1}, "mean_difference": 0.13, "mean_absolute_difference_as_percent_of_the_mean_size": 0.0, "mean_absolute_difference_in_changes_between_members_as_percent_of_their_mean_size": 20.0}}}, {"quantity": "C 1s binding energy from the clean face's vacuum level, in eV", "methods_and_checks": ["Plane-wave PAW DFT in VASP 6.6.1, as the difference of total energies with and without a core hole, corrected on a surface for the hole's periodic images. Each functional takes the same structure, which r²SCAN+rVV10 in our DFT code relaxed, mostly from a learned potential's proposal. Each element's binding energies are tied to one measured line, so the functionals' agreement on their size shows little, and it's their changes between members that test them. The runs have a frozen core, and on our test molecules r²SCAN's 2p shifts of Al, Si, P and S were on average 6 to 7% larger than all-electron PySCF's, by up to 0.6 eV, and some metals' were off by as large a share or more. A small shift whose initial- and final-state parts nearly cancel can be off by a larger one. A member with unlike atoms of an element gives the sort that its note names. Unless the quantity names an element, that atom can be of another element from one member to the next, as the one that binds comes first. Outside metals each face has its own zero, its vacuum level, so a change of binding energy between faces includes that of their potentials, and spectra wouldn't show it as it stands. Members can differ in their site and coverage, and their own records have the known errors."], "members": [{"member": "Hf", "note": "1s of C in C6H18HfN3, bonded to 3 H and N; its sort is unchecked against measurements", "r²SCAN": 289.44, "HSE06": 289.45, "PBEsol": 289.38}, {"member": "Sn", "note": "1s of C in C6H18N3Sn, bonded to 3 H and N; its sort is unchecked against measurements", "r²SCAN": 289.3, "HSE06": 289.31, "PBEsol": 289.25}], "agreement": {"margin": 0.1, "all methods": {"on_each_member's_sign": {"agree": 2, "disagree": 0}, "on_each_pair's_order": {"agree": 1, "disagree": 0}}, "HSE06 against r²SCAN": {"on_each_member's_sign": {"agree": 2, "disagree": 0}, "on_each_pair's_order": {"agree": 1, "disagree": 0}, "mean_difference": 0.01, "mean_absolute_difference_as_percent_of_the_mean_size": 0.0, "mean_absolute_difference_in_changes_between_members_as_percent_of_their_mean_size": 0.0}, "PBEsol against r²SCAN": {"on_each_member's_sign": {"agree": 2, "disagree": 0}, "on_each_pair's_order": {"agree": 1, "disagree": 0}, "mean_difference": -0.055, "mean_absolute_difference_as_percent_of_the_mean_size": 0.0, "mean_absolute_difference_in_changes_between_members_as_percent_of_their_mean_size": 7.1}}}, {"quantity": "shift from the substrate's own line, of a surface atom that the species has changed, in eV", "methods_and_checks": ["Plane-wave PAW DFT in VASP 6.6.1, as the difference of total energies with and without a core hole, corrected on a surface for the hole's periodic images. Each functional takes the same structure, which r²SCAN+rVV10 in our DFT code relaxed, mostly from a learned potential's proposal. Each element's binding energies are tied to one measured line, so the functionals' agreement on their size shows little, and it's their changes between members that test them. The runs have a frozen core, and on our test molecules r²SCAN's 2p shifts of Al, Si, P and S were on average 6 to 7% larger than all-electron PySCF's, by up to 0.6 eV, and some metals' were off by as large a share or more. A small shift whose initial- and final-state parts nearly cancel can be off by a larger one. A member with unlike atoms of an element gives the sort that its note names. Unless the quantity names an element, that atom can be of another element from one member to the next, as the one that binds comes first. Outside metals each face has its own zero, its vacuum level, so a change of binding energy between faces includes that of their potentials, and spectra wouldn't show it as it stands. Members can differ in their site and coverage, and their own records have the known errors."], "members": [{"member": "Hf", "note": "1s of surface N bonded to H and Al, and to Hf of the species; its sort is unchecked against measurements", "r²SCAN": -0.76, "HSE06": -0.79, "PBEsol": -0.73}, {"member": "Sn", "note": "1s of surface N bonded to H and Al, and to Sn of the species; its sort is unchecked against measurements", "r²SCAN": -0.45, "HSE06": -0.48, "PBEsol": -0.43}], "agreement": {"margin": 0.1, "all methods": {"on_each_member's_sign": {"agree": 2, "disagree": 0}, "on_each_pair's_order": {"agree": 1, "disagree": 0}}, "HSE06 against r²SCAN": {"on_each_member's_sign": {"agree": 2, "disagree": 0}, "on_each_pair's_order": {"agree": 1, "disagree": 0}, "mean_difference": -0.03, "mean_absolute_difference_as_percent_of_the_mean_size": 5.0, "mean_absolute_difference_in_changes_between_members_as_percent_of_their_mean_size": 0.0}, "PBEsol against r²SCAN": {"on_each_member's_sign": {"agree": 2, "disagree": 0}, "on_each_pair's_order": {"agree": 1, "disagree": 0}, "mean_difference": 0.025, "mean_absolute_difference_as_percent_of_the_mean_size": 4.1, "mean_absolute_difference_in_changes_between_members_as_percent_of_their_mean_size": 3.2}}}]}